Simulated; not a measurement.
{"formula": "Zr5Sn3Si", "space_group": "P6_3/mcm", "property": "surface energy and work function", "of": {"face": "(0 0 0 1)", "terminations": ["Zr2Si, with Zr3Sn3 at 1.47 Å beneath it as cut", "Zr3Sn3, with Zr2Si at 1.47 Å beneath it as cut"]}, "method": {"name": "r²SCAN on a slab", "program": "dft", "known_error": "In our r²SCAN tests, work functions were 0.2 eV too low on average and up to 0.7 (37 faces of 16 crystals), and five elements' mean surface energies within 21% of measurement; compounds' are untested."}, "notes": ["The surface stress is rough: in our test on one face of a metal, it went from 0.8 to 1.9 N/m with the mesh and the thickness.", "The cut breaks 21.5 Zr–Zr (2.94 to 3.69 Å), 18.4 Zr–Sn (3.04 to 3.17 Å), 4.6 Sn–Sn (3.46 Å) and 4.6 Zr–Si (2.67 Å) bonds per nm², for the two new faces together.", "The slab's two sides differ, so its energy and stress are their means, and any pair of numbers is in the order of the terminations.", "The slab is bare and stoichiometric. A learned potential (PET-OMat) chose its cut and starting positions, from which r²SCAN relaxed it, with its middle held. A reconstruction may have been missed, and no other thickness was tried.", "The values leave out spin–orbit coupling."], "structure": {"cell": {"a": 8.677, "c": 5.875}, "sites": [["Zr", "4d", "1/3", "2/3", 0], ["Zr", "6g", 0.2575, 0, 0.25], ["Sn", "6g", 0.6051, 0, 0.25], ["Si", "2b", 0, 0, 0]], "relaxed_in": "r²SCAN", "starting_structure": "a calculated one from the Materials Project", "slab": {"atoms": 36, "thickness_A": 11.8, "surface_cell": {"a": 8.68, "b": 8.68, "gamma": 120.0}}}, "values": {"mean_surface_energy_J_per_m2": 1.73, "work_function_eV": [3.08, 4.08], "mean_tensile_surface_stress_averaged_over_directions_N_per_m": 1.0, "outer_atoms_move_out_from_slab_middle_A": [{"Zr": -0.15, "Si": -0.28}, {"Zr": -0.18, "Sn": 0.08}]}, "ground_state": {"method": "r²SCAN", "program": "dft", "energy_above_hull_meV_per_atom": 0, "magnetic_order": "none"}, "notes_on_the_results": {"notes": ["Another cut of this face gives 1.71 J/m².", "Another cut of this face gives 1.73 J/m², as the mean of its two sides."]}, "run_times": {"this_property": ["The learned potential PET-OMat, first guess at the structure, which DFT may not use (18 atoms): 9 s on 4 vCPUs (Intel Xeon).", "The learned potential PET-OMat, screening and relaxations of candidate slabs, 4 runs: from 54 s (at most 112 atoms, 1 face) to 4.2 min (at most 112 atoms, 11 faces) on 16 vCPUs, summing to 8.2 min.", "r²SCAN relaxation in a fixed cell, 6 runs (cell with vacuum): from 32 s (36 atoms, 25 k-points, 5 steps) to 5.3 min (108 atoms, 12 k-points, 8 steps) on 16 vCPUs (AMD EPYC), summing to 13 min.", "r²SCAN single point, 11 runs: from 21 s (18 atoms, 588 k-points) to 4.4 min (108 atoms, 24 k-points, cell with vacuum) on 16 vCPUs (AMD EPYC), summing to 17 min.", "Together these used 10 vCPU-hours.", "These runs were for 6 cuts of its faces together."]}}